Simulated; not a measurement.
{"formula": "BaPd2Au3", "space_group": "P6/mmm", "property": "plasma frequency and Fermi velocity", "method": {"name": "r²SCAN", "program": "The DFT code and BoltzTraP2 26.3.1", "known_error": "In our tests on 28 metals, its plasma frequencies missed the measured ones by 13% in the median and were mostly too high, most of all in the magnets Fe and FeSn, at 1.7 and 2.6 times the measured."}, "notes": ["BoltzTraP2 interpolated the bands from 330 irreducible k-points. The sums over the Fermi surface are at 300 K, without spin–orbit coupling. The plasma frequency is Drude's, unscreened. All electrons are taken to have one mean free path λ, which isn't calculated. Correlations that make electrons heavier are left out."], "structure": {"cell": {"a": 5.655, "c": 4.516}, "sites": [["Ba", "1a", 0, 0, 0], ["Pd", "2c", "1/3", "2/3", 0], ["Au", "3g", 0.5, 0, 0.5]], "relaxed_in": "r²SCAN", "starting_structure": "a calculated one, made by putting other elements into a structure from the Materials Project or the Crystallography Open Database and relaxing it with the learned potential PET-OMat"}, "values": {"plasma_frequency_eV": 4.88, "rms_fermi_velocity_1e5_m_per_s": 8.37, "resistivity_times_mean_free_path_1e-16_ohm_m2": 17.9, "lowest_plasma_frequency_eV": 4.72, "highest_plasma_frequency_eV": 4.96, "resistivity_times_mean_free_path_along_best_axis_1e-16_ohm_m2": 17.2, "resistivity_times_mean_free_path_along_worst_axis_1e-16_ohm_m2": 19.4}, "ground_state": {"method": "r²SCAN", "program": "dft", "energy_above_hull_meV_per_atom": 0, "magnetic_order": "none"}, "notes_on_the_results": {"notes": ["The plasma frequency is 4.96 eV in the ab plane and 4.72 along c, with a root mean square of 4.88. On their own k-mesh, these sums have 0.27 states per eV and atom at the Fermi level.", "The resistivity times λ is 17.2 × 10⁻¹⁶ Ω m² in the ab plane and 19.4 along c, with a harmonic mean of 17.9."]}, "run_times": {"this_property": ["r²SCAN single point with band energies, 2 runs (6 atoms, 441 k-points): 9 s (bands at 60 k-points) and 13 s (bands at 152 k-points) on 4 vCPUs (AMD EPYC).", "r²SCAN single point with band energies, 3 runs (6 atoms, 441 k-points): from 10 s (bands at 330 k-points) to 16 s (bands at 320 k-points) on 16 vCPUs (AMD EPYC), summing to 42 s.", "BoltzTraP2, band interpolation and Boltzmann transport, 3 runs (6 atoms, 3 bands): from 8 s (60 irreducible k-points) to 9 s (330 irreducible k-points) on 4 vCPUs (AMD EPYC), summing to 25 s.", "Together these used 14 vCPU-minutes."]}}